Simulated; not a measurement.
{"subject": "Segregation of S to the coincidence interface of Cu(111) with Ti(0001)", "series": ["Guests at the coincidence interface of Cu(111) with Ti(0001), in which the guest changes", "S at the interfaces of Cu (fcc), in which the other material or the faces that meet changes"], "method": "Plane-wave PAW r²SCAN, at a cutoff of 450 eV, with no spin–orbit coupling, zero-point energy or entropy. The periodic cell has 120 sites and one guest for every 0.66 nm² of the interface, 8.8 Å from its images. Its size is fixed, and its second interface, whose atoms are held, is 14.7 Å away across the Cu. The learned potential PET-MAD proposed forms at the interface from 47 starts. r²SCAN relaxed 7 of those forms, mostly the likeliest to be lowest. The perfect crystal, in a cell of 108 sites, was searched likewise. The starts had the guest both on sites and in holes, and an atom that it replaces goes to the perfect crystal. A guest beside a vacancy wasn't tried, and a large one may lie lower there. Nor was it tried on the sites of the Ti or inside that, where it may lie lower. Relaxations ran to 0.015 eV/Å, looser than the program's default, on 6 k-points with a Gaussian smearing of 0.25 eV. Each energy is a single point on 35 k-points, at a smearing of 0.15 eV, with a search for lower electronic states, extrapolated to no smearing. In those the program solves a few k-points and interpolates to the rest, which isn't its default, and the search's trials take a coarser mesh. The other cells' meshes are about as dense. The other methods are such single points on r²SCAN's lowest structures, scaled to their own volume of Cu: PBEsol (360 eV, lengths × 0.9964) and RPBE (360 eV, lengths × 1.0269). Neighbours are an element's atoms up to 1.25 times as far as its nearest. A Bader charge is left out where the program warned that the basins are ill-defined. A segregation energy is a form's energy less that of the guest's lowest form in the perfect crystal, so a negative one means that the interface binds it. Whether the guest would dissolve or precipitate isn't tested.", "known_errors": "In our tests on 6 cases at interfaces, twice the area moved the lowest segregation energy by 0.04 eV on average (8% of the mean size, and at most 0.11 eV), and the change in the work of separation by 0.07 eV on average (8% of the mean size, and at most 0.18 eV). Harder searches on other potentials found a form over 0.05 eV lower, in the bulk or at the interface, in none of 20 random cases, and on the faces in 4 of 20. None of those tests had a compound wire or SiO2. ", "lab_check": "Too few measurements could be compared to pass or fail our segregation energies at interfaces. Against the only one, a loosely measured enthalpy at Al's interface with Al₂O₃, r²SCAN bound the guest too weakly, by 57% of the measured size.", "clean_interface": {"method": "r²SCAN", "surface_cells_of_wire_and_partner": [4, 3], "angle_between_their_shortest_lattice_vectors_deg": 30.0, "wire_strain_percent": 0, "partner_principal_strains_percent": [-0.6, -0.6], "wire_thickness_A": 14.7, "partner_thickness_A": 9.2, "wire_atoms_in_a_full_layer": 12, "wire_atoms_added_at_the_interface": 0, "wires_outer_layers": [{"atoms": 12, "spacing_from_the_partners_first_layer_A": 2.27}], "pairs_across_the_interface": {"Cu-Ti": {"shortest_A": 2.49, "within_3.5_A": {"pairs_per_nm2": 54.2, "mean_A": 2.88}}}, "work_of_separation_J_m2": 3.37, "work_of_parting_one_layer_within_the_wire_J_m2": 2.93, "found_by": "learned potentials' searches over translations and the number of the wire's atoms, with the lowest forms relaxed in r²SCAN. The orientation and termination were chosen, and the interface was kept sharp."}, "in_the_perfect_crystal": [{"form": "in place of Cu", "r²SCAN": {"site_without_the_guest": {"neighbours": "12 Cu at a mean 2.53 Å", "Voronoi_volume_A3": 11.4}, "guest_to_neighbours_A": {"Cu": [2.55, 2.55, 2.55, 2.56, 2.56, 2.56, 2.56, 2.56, 2.57, 2.57, 2.57, 2.57]}, "guest_Voronoi_volume_A3": 11.9, "largest_move_of_the_host_A": 0.04, "guest_Bader_charge_e": -0.75, "guest_Hirshfeld_moment_muB": 0.0}, "PBEsol": {"guest_Hirshfeld_moment_muB": 0.0}, "RPBE": {"guest_Hirshfeld_moment_muB": 0.0}}, {"form": "interstitial", "r²SCAN": {"nearest_site_of_the_clean_cell_A": 1.5, "guest_to_neighbours_A": {"Cu": [2.08, 2.12, 2.13, 2.14, 2.16, 2.23]}, "guest_Voronoi_volume_A3": 9.6, "largest_move_of_the_host_A": 0.58, "guest_Bader_charge_e": -0.8, "guest_Hirshfeld_moment_muB": 0.0, "above_the_lowest_eV": 1.96}}], "at_the_interface": [{"form": "in place of Cu, 0.5 Å from the plane (the roomiest site)", "such_places_per_nm2": 13.55, "r²SCAN": {"site_without_the_guest": {"neighbours": "9 Cu at a mean 2.54 Å and 1 Ti at a mean 2.49 Å", "Voronoi_volume_A3": 12.5}, "guest_off_that_site_A": 0.81, "guest_to_neighbours_A": {"Cu": [2.18, 2.38, 2.51], "Ti": [2.31, 2.49, 2.57]}, "guest_Voronoi_volume_A3": 13.2, "largest_move_of_the_host_A": 0.2, "guest_Hirshfeld_moment_muB": 0.0, "segregation_energy_eV": -1.26}, "RPBE": {"guest_Hirshfeld_moment_muB": 0.0}}, {"form": "interstitial, 0.7 Å from the plane, towards the Ti", "such_places_per_nm2": 13.55, "r²SCAN": {"nearest_site_of_the_clean_cell_A": 1.43, "guest_to_neighbours_A": {"Ti": [2.23, 2.25, 2.36, 2.44, 2.59], "Cu": [2.26, 2.36]}, "guest_Voronoi_volume_A3": 11.5, "largest_move_of_the_host_A": 0.81, "guest_Hirshfeld_moment_muB": 0.0, "segregation_energy_eV": -1.07}}, {"form": "interstitial, 0.7 Å from the plane, towards the Ti", "such_places_per_nm2": 13.55, "r²SCAN": {"nearest_site_of_the_clean_cell_A": 1.45, "guest_to_neighbours_A": {"Ti": [2.23, 2.25, 2.37, 2.45, 2.6], "Cu": [2.27, 2.35]}, "guest_Voronoi_volume_A3": 11.5, "largest_move_of_the_host_A": 0.79, "guest_Hirshfeld_moment_muB": 0.0, "segregation_energy_eV": -1.06}}, {"form": "in place of Cu, 1.1 Å from the plane", "such_places_per_nm2": 4.52, "r²SCAN": {"site_without_the_guest": {"neighbours": "9 Cu at a mean 2.55 Å and 3 Ti at a mean 2.75 Å", "Voronoi_volume_A3": 12.3}, "guest_off_that_site_A": 0.42, "guest_to_neighbours_A": {"Cu": [2.4, 2.41, 2.43, 2.72, 2.75, 2.77], "Ti": [2.49, 2.49, 2.5]}, "guest_Voronoi_volume_A3": 12.7, "largest_move_of_the_host_A": 0.08, "guest_Hirshfeld_moment_muB": 0.0, "segregation_energy_eV": -0.99}}, {"form": "interstitial, on the plane", "such_places_per_nm2": 13.55, "r²SCAN": {"nearest_site_of_the_clean_cell_A": 1.5, "guest_to_neighbours_A": {"Cu": [2.11, 2.14, 2.38], "Ti": [2.22, 2.26, 2.58, 2.69]}, "guest_Voronoi_volume_A3": 10.9, "largest_move_of_the_host_A": 0.63, "guest_Hirshfeld_moment_muB": 0.0, "segregation_energy_eV": -0.61}}, {"form": "interstitial, 0.6 Å from the plane, towards the Ti", "such_places_per_nm2": 13.55, "r²SCAN": {"nearest_site_of_the_clean_cell_A": 1.23, "guest_to_neighbours_A": {"Ti": [2.23, 2.24, 2.4, 2.45, 2.68], "Cu": [2.3, 2.4, 2.46]}, "guest_Voronoi_volume_A3": 11.6, "largest_move_of_the_host_A": 1.1, "guest_Hirshfeld_moment_muB": 0.0, "segregation_energy_eV": -0.55}}, {"form": "in place of Cu, 3.2 Å from the plane (the tightest site)", "such_places_per_nm2": 13.55, "r²SCAN": {"site_without_the_guest": {"neighbours": "12 Cu at a mean 2.54 Å", "Voronoi_volume_A3": 11.5}, "guest_to_neighbours_A": {"Cu": [2.42, 2.49, 2.51, 2.51, 2.54, 2.59, 2.6, 2.6, 2.61, 2.64, 2.69, 2.71]}, "guest_Voronoi_volume_A3": 12.0, "largest_move_of_the_host_A": 0.14, "guest_Bader_charge_e": -0.77, "guest_Hirshfeld_moment_muB": 0.0, "segregation_energy_eV": -0.18}}], "lowest_form": {"segregation_energy_eV": {"r²SCAN": -1.26, "RPBE": -1.26}, "agreement": "The methods agree on the sign. In r²SCAN and RPBE the interface binds the guest. They span 0.00 eV, or 0% of the largest."}, "cohesion": {"method": "The cell is parted between its two materials by 13 Å of vacuum, with a dipole correction, and relaxed. The change in the work of separation is the guest's energy on the faces less that in its lowest form at the interface (Rice and Wang's measure), so a positive one strengthens it and a negative one embrittles it. This is ideal brittle parting, with no plasticity, and it matters only as far as the guest gathers there. r²SCAN relaxed 6 of the potential's forms on the faces. The two materials stay joined at the cell's second interface.", "lab_check": "This sort missed its lab check, of the sign of a guest's effect on adhesion. With the guest in the lowest form that counted on either face, r²SCAN (in some cases r²SCAN+rVV10) had the right sign in 12 of 13 cases where it lowers a measured adhesion, and in 6 of 11 where it raises one (3 of 11 before we found values on oxides' faces unsound, and stopped counting them). With the guest kept on the wire's face those were 9 of 13 and 9 of 11. Most of the measurements are loose, and a bare face can be far more reactive than a real one.", "doubts": ["Some of these results are doubtful; see the notes after them."], "with_the_guest_on_the_face_of_the_wire": {"form": "added, 1.7 Å beyond the outermost plane of the face of Cu", "r²SCAN": {"guest_to_neighbours_A": {"Cu": [2.21, 2.21, 2.21]}, "largest_move_of_the_host_A": 0.13, "guest_Hirshfeld_moment_muB": 0.0, "change_in_work_function_eV": 0.3, "segregation_energy_eV": -2.19}, "PBEsol": {"guest_Hirshfeld_moment_muB": 0.0}, "RPBE": {"guest_Hirshfeld_moment_muB": 0.0}, "change_in_work_of_separation_eV_per_guest": {"r²SCAN": -0.93, "RPBE": -0.71}, "at_this_coverage": {"r²SCAN": {"J_m2": -0.22, "percent_of_the_clean_work": -6.7}}, "agreement": "The methods agree on the sign. In r²SCAN and RPBE it lowers the work of this parting, which isn't the easiest. They span 0.22 eV, or 24% of the largest."}, "with_the_guest_on_the_face_of_the_other_material": {"form": "added, 1.6 Å beyond the outermost plane of the face of Ti", "r²SCAN": {"guest_to_neighbours_A": {"Ti": [2.36, 2.36, 2.75, 2.78]}, "largest_move_of_the_host_A": 0.29, "guest_Hirshfeld_moment_muB": 0.08, "change_in_work_function_eV": 0.29, "segregation_energy_eV": -4.3}, "PBEsol": {"guest_Hirshfeld_moment_muB": 0.02}, "RPBE": {"guest_Hirshfeld_moment_muB": 0.05}, "change_in_work_of_separation_eV_per_guest": {"r²SCAN": -3.04, "RPBE": -2.86}, "at_this_coverage": {"r²SCAN": {"J_m2": -0.73, "percent_of_the_clean_work": -21.8}}, "agreement": "The methods agree on the sign. In r²SCAN and RPBE it lowers the work of separation of the interface. They span 0.18 eV, or 6% of the largest."}, "notes_on_the_results": {"doubts": ["In r²SCAN, PBEsol and RPBE, on the faces, the cell without the guest is magnetic, and the guest can change its moments.", "The clean Cu parts more easily within itself, so this isn't where the joint would break, and its own atoms may also gain by staying on the other face."]}}, "structure": {"about": "The lowest form at the interface, relaxed in r²SCAN, in Å, from the guest outwards. The interface is normal to z.", "cell": [[7.585, 4.379, 0.0], [-7.585, 4.379, 0.0], [0.0, 0.0, 23.902]], "atoms": "S 0.00 0.00 0.00; Cu 1.15 -1.75 -0.61; Ti -0.68 1.44 1.67; Cu -1.66 -1.61 -0.59; Ti -0.58 -1.67 1.75; Cu 2.31 0.72 -0.66; Ti 1.92 -0.20 1.69; Cu -0.24 -0.83 -2.66; Cu -2.74 0.76 -0.63; Cu 0.92 2.86 -0.62; Cu 1.02 1.38 -2.73; Cu -1.52 2.86 -0.55; Cu -1.49 1.38 -2.70; Ti -3.19 -0.19 1.68; Cu 2.29 -0.82 -2.72; Cu -0.22 -3.70 -0.64; Ti 1.95 2.79 1.70; Cu 3.51 -1.54 -0.62; Cu -2.78 -0.81 -2.67; Ti 1.90 -3.06 1.71; Ti -1.48 -0.13 3.90; Cu 1.05 -3.03 -2.72; Ti 1.05 1.30 3.90; Cu -1.50 -3.00 -2.70; Cu -4.06 -1.58 -0.53; Ti 1.08 -1.61 3.96; Cu -0.26 3.55 -2.70; Cu 3.57 1.36 -2.71; Cu 1.02 -0.11 -4.75; Ti 4.41 1.36 1.68; Cu 4.84 0.56 -0.64; Cu -1.50 -0.10 -4.73; Cu -4.03 1.36 -2.70; Ti 4.47 -1.62 1.69; Ti -1.47 2.79 3.97; Cu -0.24 2.09 -4.77; Ti -1.49 -3.09 3.94; Cu -5.22 0.52 -0.61; Cu -0.23 -2.29 -4.75; Ti 3.59 -0.13 3.92; Cu 4.82 -0.85 -2.71; Cu 2.30 2.08 -4.78; Ti -3.99 1.30 3.92; Cu 2.30 -2.29 -4.77; Ti -3.99 -1.60 3.95; Cu -2.77 2.09 -4.77; Cu 3.56 -0.10 -4.76; Cu -2.76 -2.29 -4.76; Cu -5.31 -0.86 -2.69; Cu -4.04 -0.11 -4.75; Ti -0.64 1.33 6.33; Ti -0.62 -1.59 6.33; Ti 1.89 -0.14 6.34; Cu -0.24 0.62 -6.81; Cu 1.03 -1.57 -6.82; Ti -3.16 -0.15 6.34; Ti 6.93 -0.17 1.67; Cu -1.50 -1.57 -6.81; Ti 1.90 2.78 6.33; Cu 2.29 0.61 -6.82; Ti 1.89 -3.05 6.34; Cu -2.76 0.61 -6.81; Cu 1.03 2.81 -6.82; Cu -1.50 2.81 -6.82; Ti -6.56 -0.14 3.91; Cu 6.08 -0.10 -4.77; Cu -0.23 -3.76 -6.82; Ti 4.41 1.33 6.34; Cu 3.56 -1.57 -6.83; Ti 4.43 -1.59 6.34; Cu -4.03 -1.57 -6.83; Cu -6.56 -0.11 -4.76; Cu 4.82 0.62 -6.83; Cu -5.29 0.62 -6.83; Ti -1.49 -0.13 8.56; Ti 1.04 1.33 8.56; Ti 1.04 -1.59 8.58; Cu -0.23 -0.85 -8.88; Cu 1.03 1.34 -8.87; Cu -1.49 1.34 -8.88; Ti -1.49 2.79 8.58; Ti -1.49 -3.05 8.56; Cu 2.30 -0.85 -8.89; Ti 3.57 -0.13 8.56; Cu -2.76 -0.85 -8.88; Ti 6.94 -0.14 6.34; Cu 1.03 -3.04 -8.89; Cu -1.49 -3.03 -8.87; Ti -4.02 1.33 8.56; Cu -0.23 3.53 -8.88; Ti -4.02 -1.59 8.58; Cu 3.56 1.34 -8.89; Cu -4.02 1.34 -8.87; Cu 4.82 -0.84 -8.89; Cu -5.29 -0.85 -8.89; Ti -6.54 -0.13 8.56; Cu -0.22 0.60 10.81; Cu 1.04 -0.10 -10.93; Cu -1.49 -1.59 10.81; Cu 2.31 0.61 10.81; Cu -1.49 -0.12 -10.97; Cu -0.21 2.06 -10.93; Cu -2.75 0.61 10.81; Cu -0.24 -2.32 -10.93; Cu 1.04 -1.59 11.02; Cu 1.04 2.79 10.81; Cu 2.28 2.06 -10.93; Cu 2.32 -2.32 -10.93; Cu -0.22 -3.77 10.81; Cu -1.49 2.79 11.02; Cu -2.77 2.06 -10.93; Cu 3.56 -1.59 10.81; Cu -2.74 -2.32 -10.93; Cu 3.56 -0.12 -10.97; Cu -4.02 -0.10 -10.93; Cu -4.02 -1.59 11.02; Cu 4.84 0.60 10.81; Cu -5.27 0.60 10.81; Cu 6.09 -0.10 -10.93; Cu -6.55 -0.12 -10.97"}, "notes_on_the_results": {"doubts": ["In PBEsol, at the interface, there's no value. Another form or spin state lies over 0.05 eV below r²SCAN's lowest there, in that method."]}, "run_times": ["relaxations with the learned potential PET-MAD, which propose the guest's sites, 3 runs (108 to 120 atoms): 104 to 301 s each on 16 vCPUs (AMD EPYC, Intel Xeon).", "r²SCAN relaxation, 17 runs (108 to 121 atoms): 79 to 2,042 s each on 8 vCPUs (AMD EPYC, Intel Xeon).", "r²SCAN single point, with a search for lower electronic states, in the DFT code, 9 runs (108 to 121 atoms): 354 to 7,740 s each on 16 vCPUs (AMD EPYC, Intel Xeon).", "r²SCAN single point, with a search for lower electronic states, in the DFT code, 3 runs (108 to 120 atoms): 29 to 118 s each on one H200.", "PBEsol stresses of the perfect crystal, for its lattice, in the DFT code (1 atoms): 4 s on 16 vCPUs (AMD EPYC).", "PBEsol single point, with a search for lower electronic states, in the DFT code, 2 runs (108 atoms): 319 to 324 s each on 8 vCPUs (AMD EPYC).", "RPBE stresses of the perfect crystal, for its lattice, in the DFT code (1 atoms): 5 s on 16 vCPUs (AMD EPYC).", "RPBE single point, with a search for lower electronic states, in the DFT code, 2 runs (108 atoms): 350 to 466 s each on 8 vCPUs (AMD EPYC).", "PBEsol single point, with a search for lower electronic states, in the DFT code, 4 runs (120 to 121 atoms): 1,165 to 7,073 s each on 16 vCPUs (Intel Xeon).", "PBEsol single point, with a search for lower electronic states, in the DFT code, 2 runs (120 atoms): 21 to 31 s each on one H200.", "RPBE single point, with a search for lower electronic states, in the DFT code, 4 runs (120 to 121 atoms): 522 to 3,285 s each on 16 vCPUs (AMD EPYC, Intel Xeon).", "RPBE single point, with a search for lower electronic states, in the DFT code, 2 runs (120 atoms): 23 to 26 s each on one H200.", "r²SCAN relaxation (120 atoms): 27 s on one H200.", "r²SCAN relaxation, 7 runs (120 to 121 atoms): 676 to 1,713 s each on 16 vCPUs (AMD EPYC, Intel Xeon).", "r²SCAN single point, with a search for lower electronic states, in the DFT code, 4 runs (120 to 121 atoms): 1,045 to 2,462 s each on 32 vCPUs (AMD EPYC 9755, Intel Xeon)."]}